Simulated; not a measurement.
{"formula": "Ti2Ni3Si4", "space_group": "Cmce", "property": "relaxed structure and formation energy", "method": {"name": "r²SCAN", "program": "dft", "known_error": "On alloys and other crystals with few anions or none in our tests, it missed measured formation enthalpies by 0.05 eV per atom and volumes by 1.5% on average. Its competing phases and elements may have used any of our builds. Put on one zero, their energies agreed within 0.13 meV per atom in nine of ten, but about one magnetic run in fifty ended in another state."}, "notes": ["A learned potential took the relaxation's first steps, and DFT finished it. No distortion of lower symmetry was looked for, except any that an order of spins or orbitals brings, so the crystal may be unstable against one.", "The hull is built from a list of measured and predicted phases of these elements, in the same method. Most of those were relaxed by a learned potential and then loosely by DFT, which in a few left the potential's cell as it was.", "In our tests the cohesive energies of 22 transition metals missed by 0.4 eV per atom on average, and a compound carries its elements' errors in proportion.", "The states at the Fermi level are averaged over about 0.1 eV.", "A label such as Ni1 counts that element's sites, in the structure's order.", "The formation energy is relative to ω-Ti (lower in r²SCAN than its usual form), ferromagnetic fcc Ni and diamond Si.", "Our list of phases has no other structure of this formula, so none was compared."], "values": {"formation_energy_eV_per_atom": -0.706, "energy_above_hull_meV_per_atom": 0, "cohesive_energy_eV_per_atom": 5.37, "band_gap_eV": 0.0, "states_at_fermi_level_per_eV_per_atom": 0.42, "unenhanced_sommerfeld_coefficient_mJ_per_K2_per_mol_of_atoms": 0.98, "density_g_per_cm3": 5.71, "volume_Å3_per_atom": 12.41, "magnetic_order": "none", "dimensions_of_bonding": 3, "is_polar": false, "nearest_neighbours_Å": {"Ni–Si": 2.25, "Ti–Si": 2.68}, "neighbours": {"Ti": "8 Si at 2.68 to 3.09 Å, 7 Ni at 2.77 to 3.19 Å and 3 Ti (1 at 2.95 and 2 at 3.22 Å)", "Ni1": "6 Si (4 at 2.25 and 2 at 2.38 Å) and 6 Ti (4 at 2.92 and 2 at 2.97 Å) [icosahedron]", "Ni2": "5 Si (1 at 2.26, 2 at 2.29 and 2 at 2.33 Å), 2 Ni at 2.52 Å and 4 Ti (2 at 2.77 and 2 at 3.19 Å)", "Si1": "3 Ni (2 at 2.25 and 1 at 2.26 Å), 4 Si (2 at 2.52 and 2 at 2.70 Å) and 4 Ti (2 at 2.68 and 2 at 2.69 Å)", "Si2": "5 Ni (2 at 2.29, 2 at 2.33 and 1 at 2.38 Å), 2 Si at 2.70 Å and 4 Ti (1 at 2.72, 2 at 2.77 and 1 at 3.09 Å)"}, "lowest_mixture_of_other_formulas": [{"formula": "Ti4Ni4Si7", "space_group": "I4/mmm", "share_of_atoms": 0.656, "formation_energy_eV_per_atom": -0.719, "structure_is_from": "the Materials Project"}, {"formula": "Ti13Ni40Si31", "space_group": "P6/mmm", "share_of_atoms": 0.306, "formation_energy_eV_per_atom": -0.708, "structure_is_from": "the Materials Project"}, {"formula": "NiSi2", "space_group": "Fm-3m", "share_of_atoms": 0.038, "formation_energy_eV_per_atom": -0.351, "structure_is_from": "the Materials Project"}], "energy_above_that_mixture_meV_per_atom": -5}, "structure": {"cell": {"a": 5.032, "b": 13.348, "c": 6.654}, "sites": [["Ti", "8f", 0, 0.0987, 0.4009], ["Ni", "4a", 0, 0, 0], ["Ni", "8e", 0.25, 0.2673, 0.25], ["Si", "8e", 0.25, 0.4369, 0.25], ["Si", "8f", 0, 0.178, 0.0243]], "relaxed_in": "r²SCAN", "before_relaxation": {"source": "a guess, made by putting other elements into another crystal's structure, and relaxing or resizing it with learned potentials", "space_group": "Cmce", "cell": {"a": 5.047, "b": 13.341, "c": 6.657}, "sites": [["Ti", "8f", 0, 0.0981, 0.4009], ["Ni", "4a", 0, 0, 0], ["Ni", "8e", 0.25, 0.2664, 0.25], ["Si", "8e", 0.25, 0.4363, 0.25], ["Si", "8f", 0, 0.1782, 0.0232]]}}, "notes_on_the_results": {"notes": ["The relaxed crystal is itself among the listed phases, one built by analogy with a form of Hf₂Ni₃Si₄.", "No lower state came from starting with parallel or opposed spins."]}, "run_times": {"relaxation_and_ground_state": ["The learned potential PET-OMat, first guess at the structure, which DFT may not use (18 atoms): 9 s on 4 vCPUs (Intel Xeon).", "r²SCAN single point, 2 runs (18 atoms): 13 s (160 k-points, light settings) and 20 s (48 k-points, spin-polarised) on 4 vCPUs (AMD EPYC).", "r²SCAN single point, 9 runs: from 10 s (18 atoms, 160 k-points, spin-polarised, light settings) to 31 s (36 atoms, 80 k-points, spin-polarised, light settings) on 16 vCPUs (AMD EPYC), summing to 2.5 min.", "r²SCAN relaxation (18 atoms, 160 k-points, 5 steps): 12 s on 16 vCPUs (AMD EPYC).", "r²SCAN single point with band energies (18 atoms, 216 k-points, bands at 190 k-points): 17 s on 16 vCPUs (AMD EPYC).", "Together these used 51 vCPU-minutes."]}}